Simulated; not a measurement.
{"formula": "FeWO4", "space_group": "Cmmm", "property": "refractive index and optical absorption", "method": {"name": "r²SCAN+U by independent particles, moved to HSE06's gap, without excitons, local fields, phonons or spin–orbit coupling", "program": "dft", "known_error": "We have no test on magnets, and in our tests on 54 other crystals with direct gaps over 1.2 eV, it missed the refractive index measured below the gap by 3% on average."}, "notes": ["In a magnet one shift for all transitions is crude, and those within an ion's own shell, which colour many such crystals, are missing. If p, d or f levels of W form a band edge, spin–orbit coupling mixes them, which can brighten a weak or forbidden transition, though not one that parity forbids, and can shrink the spread between polarisations.", "Spin–orbit coupling, which is left out, may change the gap and this spectrum.", "The onsets share the error of HSE06's gap. In our tests on 44 magnetic insulators of 3d metals, HSE06 missed the measured gap, mostly an edge of absorption, by 0.7 eV on average, and was usually too wide.", "The remaining notes are on the crystal's structure and ground state.", "The gap in r²SCAN+U may be too narrow, but a U on Mo or W can also open a gap in a crystal that is really a metal.", "The magnetic orders were compared without spin–orbit coupling, which is strong on W, and can change which is lowest.", "r²SCAN+U can choose the wrong magnetic order, or give one to a crystal that really has none."], "caution": "Some of these results are doubtful; see the notes after them.", "structure": {"cell": {"a": 6.437, "b": 6.542, "c": 3.121}, "sites": [["Fe", "2a", 0, 0, 0], ["W", "2c", 0.5, 0, 0.5], ["O", "4h", 0.2042, 0, 0.5], ["O", "4i", 0, 0.3063, 0]], "relaxed_in": "r²SCAN+U (U = 2.5 eV on Fe and 3 eV on W)", "starting_structure": "a calculated one from the Alexandria database"}, "values": {"refractive_index_at_long_wavelengths": 2.58, "electronic_permittivity": 6.68, "refractive_index_at_589_nm": 2.82, "refractive_index_at_589_nm_by_polarisation": {"along a": 2.9, "along b": 2.87, "along c": 2.71}, "birefringence_at_long_wavelengths": 0.068, "birefringence_at_589_nm": 0.192, "abbe_number": null, "onset_of_direct_absorption_at_1_per_μm_eV": 1.34, "onset_above_band_gap_eV": 0.6, "onset_of_direct_absorption_at_10_per_μm_eV": 2.53, "direct_absorption_at_589_nm_per_μm": 2.8, "efficiency_of_an_ideal_solar_cell_0.5_μm_thick_by_direct_absorption_percent": 14.7}, "measured": ["Measured on FeWO4 (ferberite, P2/c): refractive index 2.4 (at 671 nm).", "Measured on FeWO4 (ferberite): refractive index 2.4 (at 671 nm, Li line).", "Measured on FeWO4 (ferberite, P2/c): refractive index 2.305 (single listed value for biaxial crystal)."], "ground_state": {"method": "r²SCAN+U", "program": "dft", "energy_above_hull_meV_per_atom": 79, "magnetic_order": "antiferromagnetic"}, "notes_on_the_results": {"notes": ["Every transition is moved down by 0.22 eV, which makes the least direct gap 1.01 eV, as in HSE06. The band gap in HSE06 is 0.74 eV, and without phonons nothing is absorbed between the two.", "The transition across r²SCAN+U's least direct gap is forbidden or nearly so: its Kane energy 2|p|²/m is under 0.01 eV. No transition at that point up to 3.0 eV higher has a mean Kane energy of 1 eV.", "Direct absorption that is under 1 per μm, but can still matter in a thick piece, begins at the least direct gap of 1.01 eV.", "Some polarisation reaches 1 per μm at 1.28 eV, and at 2.50 eV all of them do, a spread of 1.22 eV. By axis, it is first reached at 2.50 eV along a, 1.28 eV along b and 1.35 eV along c.", "Up to 8 eV, the mean ε₂, smoothed by 0.1 eV, has peaks of 7.0 at 3.4 eV, 8.3 at 4.5 eV and 6.3 at 5.4 eV.", "Light of 589 nm lies above the direct gap, so the index there is the real part of a complex one, which we haven't tested and which can change fast with the wavelength. The mean index rises by 0.2691 from 656 to 486 nm, for an Abbe number of 6.8, which doesn't count, since the crystal absorbs at or near those wavelengths.", "Sunlight (AM1.5G) offers 58.3 mA/cm² above the band gap of 0.74 eV, of which a film 500 nm thick on a mirror, with no reflection at its front, absorbs 35.7 by direct transitions. With only the radiative loss of a perfect absorber with that gap, a film's efficiency would be 14.7%.", "HSE06 can hold up moments and open a false gap in a compound of a 4d or 5d metal that is really a metal, as many ruthenates and molybdates are.", "The remaining notes are on the crystal's structure and ground state.", "The crystal lies 79 meV per atom above another structure of this formula, a measured one (COD 9008124) in space group P2/c.", "A U works against bonds between atoms of Mo or W, and favours moments in their place. In this crystal, atoms of Mo or W have moments, and their polyhedra share edges or faces. Not all such neighbours really bond. But if these do, their moments, their couplings and the gap may be false, and a form with shorter bonds may be more stable. An oxide may also seem much more stable than it is: of 36 with such moments, the U lowered the energy above the hull in 28, and by over 100 meV per atom in 11."]}, "run_times": {"this_property": ["HSE06 single point with band energies, 2 runs (12 atoms, 72 k-points, bands at 6 k-points, spin-polarised): 30 to 32 s each on 16 vCPUs (AMD EPYC).", "PBEsol+U single point, 2 runs (12 atoms, 45 k-points, spin-polarised): 7 to 8 s each on 4 vCPUs (AMD EPYC).", "PBEsol+U search for the lowest filling of the orbitals (12 atoms, 45 k-points, spin-polarised, light settings): 54 s on 4 vCPUs (AMD EPYC).", "r²SCAN+U single point with independent-particle optics (12 atoms, 300 k-points, 150-point k-mesh for the optics, 106 bands, k·p interpolation between the k-points, spin-polarised): 3.0 min on 4 vCPUs (AMD EPYC).", "r²SCAN+U single point with independent-particle optics (12 atoms, 300 k-points, 1 k-point for the optics, 36 empty bands, spin-polarised): 74 s on 4 vCPUs (AMD EPYC).", "Together these used 38 vCPU-minutes."]}}